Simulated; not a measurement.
{"formula": "GaS", "space_group": "P6_3/mmc", "property": "point defect", "of": {"defect": "F on S's site"}, "method": {"name": "r²SCAN+rVV10 supercell at one k-point, searched from several starting structures in PBEsol, corrected for its size, and set against HSE06's band edges", "program": "VASP 6.6.1, with our DFT code for the band edges and the permittivity, and pydefect 0.10.1 for the correction", "known_error": "Twenty donors' levels were 0.15 eV from measured ones on average, but the seven deeper than 0.1 eV were 0.4 off and the worst 1.4; formation energies were 0.5 eV off for Schottky and Frenkel pairs, nearly all in halides, and a like calculation of neutral oxygen vacancies was 0.8 eV off."}, "notes": ["Charges from +1 to −1 were calculated, in a supercell of 56 atoms whose images lie 9.5 Å apart. There, at one mean-value k-point, away from Γ, VASP relaxed eight defect structures with PBEsol, and then, with r²SCAN+rVV10, the best at each charge that the defect held. A relaxation stops, often at its first step in the second functional, once it is predicted to gain under 4 meV more in the first or 8 meV in the second, and that gain is counted. One that runs out of steps may have up to 50 meV left. The size correction (after Kumagai and Oba) uses a static permittivity of 5.4 to 9.5 by axis.", "F₂ is taken as no richer than at 1000 K and 1 bar, and all else is at 0 K.", "The remaining notes are on the crystal's structure and ground state.", "The gap in r²SCAN+rVV10 is typically 20 to 30% too narrow, by our tests."], "caution": "Some of these results are doubtful; see the notes after them.", "values": {"host_band_gap_eV": 2.4, "stable_charges": [1, 0, -1], "transition_levels": [{"charges": "+1/0", "above_valence_band_eV": 1.21, "below_conduction_band_eV": 1.19}, {"charges": "0/-1", "above_valence_band_eV": 1.3, "below_conduction_band_eV": 1.1}], "formation_energy_with_fermi_level_at_valence_band_top_eV": {"+1": 0.57, "0": 1.77, "-1": 3.08}, "formation_energy_with_fermi_level_in_mid_gap_eV": 1.77, "growth_for_these_energies": {"favours_the_defect": "most", "chemical_potentials_from_elements_at_0_K_eV": {"F": -3.93, "S": -1.55}, "in_equilibrium_with": ["elemental Ga", "solid GaF₃ from the Materials Project"]}, "unpaired_electrons": {"+1": 0, "0": 1, "-1": 0}, "capture_of_a_carrier": {"charge_before": 0, "captures": "hole", "zero_phonon_line_eV": 1.2, "relaxation_energy_eV": 0.59, "mean_phonon_energy_meV": 24, "huang_rhys_factor": 24.7, "classical_barrier_to_nonradiative_capture_eV": 0.16, "emission_peak_if_radiative_eV": 0.61, "emission_width_at_300_K_eV": 0.43}}, "structure": {"cell": {"a": 3.581, "c": 15.507}, "sites": [["Ga", "4e", 0, 0, 0.1714], ["S", "4f", "1/3", "2/3", 0.1024]], "relaxed_in": "r²SCAN+rVV10", "starting_structure": "a calculated one from the Materials Project"}, "ground_state": {"method": "r²SCAN+rVV10", "program": "our DFT code", "energy_above_hull_meV_per_atom": 0, "magnetic_order": "none"}, "notes_on_the_results": {"notes": ["Aligned by the mean electrostatic potential, HSE06's valence-band top lies 0.28 eV below r²SCAN+rVV10's, and its conduction-band bottom 0.21 eV above r²SCAN+rVV10's, whose gap is 1.91 eV with the supercell's settings. Unless it is said below, a deep level stays put while those edges move, so its depth changes by that edge's shift.", "At a charge of +1, it has 3 Ga at 2.14 to 2.18 Å, where S had 3 Ga at 2.33 Å, and lies 0.6 Å off the site. At a charge of 0, with one unpaired electron and 40% of the atoms' spin on one Ga, it has 2 Ga at 1.98 to 2.01 Å, where S had 3 Ga at 2.33 Å, and lies 0.7 Å off the site. At a charge of −1, it has 2 Ga at 1.90 to 2.13 Å, where S had 3 Ga at 2.33 Å, and lies 0.9 Å off the site.", "At a charge of 0 the defect can capture a hole from the valence-band top, which frees 1.20 eV. The atoms then move, by 4.2 amu^½ Å in mass-weighted distance, and give 0.59 eV to phonons, so the emission peaks at 0.61 eV. Of that relaxation, 0.06 eV is the correction for the cell's size, mostly for the ions' polarisation beyond it. The motion and its forces are only those within the cell. By the forces that set off that motion, the phonons' mean energy is 24 meV, and so the Huang–Rhys factor is 25. That makes the band 0.28 eV wide at half its height in the cold, and 0.43 eV at 300 K. The two states' parabolas cross 0.16 eV up, which is the classical barrier to capture without light. Any error in HSE06's gap passes into these energies. Stiff modes rule the phonons' mean energy, so the Huang–Rhys factor is a lower bound. In our tests in GaN, this method's emission peaks were 0.15 to 0.9 eV too low.", "The charge 0 is stable by only 0.05 eV, which is within this method's error, so it may not be stable at all. Only the nearest neighbours are listed, so longer bonds may be left out."]}, "run_times": {"this_property": ["Our DFT code, r²SCAN single point, 2 runs (8 atoms): 4 s (98 k-points) and 6 s (363 k-points) on 4 vCPUs (Intel Xeon 6975P-C).", "Our DFT code, r²SCAN single point with band energies, 5 runs (8 atoms): from 4 s (98 k-points, bands at 17 k-points) to 8 s (98 k-points, bands at 15 k-points) on 4 vCPUs, summing to 27 s.", "Our DFT code, HSE06 single point with band energies, 2 runs (8 atoms, 98 k-points): 15 s (bands at 1 k-point) and 34 s (bands at 2 k-points) on 16 vCPUs.", "Our DFT code, r²SCAN DFPT Γ-point phonons, permittivity and Born charges with their ground state (8 atoms, 128 k-points, 128-point k-mesh for the density and further k-points of its own for the field's response): 15 s on 16 vCPUs (AMD EPYC).", "pydefect, finite-size charge corrections, 9 runs: 2 to 3 s each on 4 vCPUs, summing to 19 s.", "Its runs, timed or not, include those on the perfect crystal, and any on an element, but not those behind its hull of competing phases."]}}